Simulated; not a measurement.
{"formula": "FeRh5Ir6", "space_group": "Immm", "property": "relaxed structure and formation energy", "method": {"name": "r²SCAN", "program": "our DFT code", "known_error": "On magnetic metals in our tests, it missed measured formation enthalpies by 0.08 eV per atom and volumes by 2% on average. Its competing phases and elements may have used any of our builds. Put on one zero, their energies agreed within 0.13 meV per atom in nine of ten, but about one magnetic run in fifty ended in another state."}, "notes": ["A learned potential took the relaxation's first steps, and DFT finished it. No distortion of lower symmetry was looked for, except any that an order of spins or orbitals brings, so the crystal may be unstable against one.", "The values with spin–orbit coupling rest on a further run, with no atom moved and the spins started along c. All the others leave it out. In our tests on six compounds, our DFT code and VASP differed by 0.01 eV per atom on average in the coupling's effect on the formation energy.", "The hull is built from a list of measured and predicted phases of these elements, in the same method. Most of those were relaxed by a learned potential and then loosely by DFT, which in a few left the potential's cell as it was.", "In our tests the cohesive energies of 22 transition metals missed by 0.4 eV per atom on average, and a compound carries its elements' errors in proportion.", "The states at the Fermi level are averaged over about 0.1 eV.", "A label such as Rh1 counts that element's sites, in the structure's order.", "The formation energy is relative to ferromagnetic bcc Fe, fcc Rh and fcc Ir.", "Our list of phases has no other structure of this formula, so none was compared.", "r²SCAN puts the magnetic metals Cr, Fe and Co too low in energy beside many of their compounds, so one that has been made can seem unstable, most of all where that element is among its competing phases. In our tests, the formation energies of CoSb, Co₂P, Zr₂Co, HfCo₂, FeGe, FeSi and Cr₃Si lay about 0.1 to 0.2 eV per atom above measured ones, but those of Pt's alloys with Cr or Fe (CrPt₃, FePt, FePt₃ and Fe₃Pt) lay about as far below.", "r²SCAN can give a metal moments that are too large, or that the real one lacks, and can choose the wrong order."], "values": {"formation_energy_eV_per_atom": -0.038, "energy_above_hull_meV_per_atom": 25, "cohesive_energy_eV_per_atom": 6.26, "band_gap_eV": 0.0, "states_at_fermi_level_per_eV_per_atom": 1.03, "unenhanced_sommerfeld_coefficient_mJ_per_K2_per_mol_of_atoms": 2.43, "density_g_per_cm3": 17.22, "volume_Å3_per_atom": 13.85, "magnetic_order": "antiferromagnetic", "kind_of_order_is_decided_in_this_method": true, "net_moment_μB_per_formula_unit": 0.0, "formation_energy_with_spin_orbit_eV_per_atom": -0.05, "band_gap_with_spin_orbit_eV": 0.0, "states_at_fermi_level_with_spin_orbit_per_eV_per_atom": 1.03, "dimensions_of_bonding": 3, "is_polar": false, "nearest_neighbours_Å": {"Fe–Ir": 2.68, "Rh–Ir": 2.68, "Rh–Rh": 2.69}, "neighbours": {"Fe": "8 Ir (4 at 2.68 and 4 at 2.69 Å) and 4 Rh at 2.69 Å [cuboctahedron]", "Rh1": "4 Rh at 2.69 Å and 8 Ir (4 at 2.70 and 4 at 2.71 Å) [cuboctahedron]", "Rh2": "4 Rh (2 at 2.69 and 2 at 2.71 Å) and 8 Ir (2 at 2.69 and 6 at 2.70 Å) [cuboctahedron]", "Rh3": "8 Ir (2 at 2.68, 4 at 2.69 and 2 at 2.72 Å), 2 Fe at 2.69 Å and 2 Rh at 2.71 Å [cuboctahedron]", "Ir1": "6 Rh (2 at 2.68, 2 at 2.70 and 2 at 2.71 Å), 2 Fe at 2.69 Å and 4 Ir at 2.69 Å [cuboctahedron]", "Ir2": "1 Fe at 2.68 Å, 7 Rh (3 at 2.69, 3 at 2.70 and 1 at 2.72 Å) and 4 Ir (2 at 2.69 and 2 at 2.71 Å) [cuboctahedron]"}, "shortest_distances_of_other_pairs_Å": {"Fe–Fe": 3.82}, "lowest_mixture_of_other_formulas": [{"formula": "RhIr2", "space_group": "Immm", "share_of_atoms": 0.722, "formation_energy_eV_per_atom": -0.027, "structure_is_from": "Alexandria"}, {"formula": "FeRh6Ir", "space_group": "Fm-3m", "share_of_atoms": 0.148, "formation_energy_eV_per_atom": -0.083, "structure_is_by_analogy": true}, {"formula": "FeRh", "space_group": "Pm-3m", "share_of_atoms": 0.13, "formation_energy_eV_per_atom": -0.235, "structure_is_from": "the Materials Project"}], "energy_above_that_mixture_meV_per_atom": 25}, "structure": {"cell": {"a": 3.816, "b": 7.618, "c": 11.438}, "sites": [["Fe", "2a", 0, 0, 0], ["Rh", "2d", 0.5, 0, 0.5], ["Rh", "4i", 0, 0, 0.3339], ["Rh", "4j", 0.5, 0, 0.1656], ["Ir", "4h", 0, 0.2517, 0.5], ["Ir", "8l", 0, 0.2483, 0.1661]], "relaxed_in": "r²SCAN", "before_relaxation": {"source": "a calculated one from the Alexandria database", "space_group": "Immm", "cell": {"a": 3.844, "b": 7.685, "c": 11.525}, "sites": [["Fe", "2a", 0, 0, 0], ["Rh", "2d", 0.5, 0, 0.5], ["Rh", "4i", 0, 0, 0.3338], ["Rh", "4j", 0.5, 0, 0.1653], ["Ir", "4h", 0, 0.254, 0.5], ["Ir", "8l", 0, 0.2478, 0.1655]]}}, "run_times": {"relaxation_and_ground_state": ["The learned potential PET-OMat, first guess at the structure, which DFT may not use (12 atoms): 7 s on 4 vCPUs (Intel Xeon).", "Our DFT code, r²SCAN single point, 3 runs (12 atoms): from 13 s (189 k-points, light settings) to 19 s (189 k-points, spin-polarised, light settings) on 4 vCPUs, summing to 46 s.", "Our DFT code, r²SCAN single point, 7 runs (spin-polarised): from 8 s (12 atoms, 288 k-points, light settings) to 41 s (24 atoms, 270 k-points) on 16 vCPUs (AMD EPYC), summing to 2.6 min.", "Our DFT code, r²SCAN relaxation, 3 runs (spin-polarised): from 17 s (12 atoms, 288 k-points, 5 steps) to 52 s (24 atoms, 270 k-points, 4 steps) on 16 vCPUs (AMD EPYC), summing to 2.0 min.", "Our DFT code, r²SCAN single point with band energies (24 atoms, 270 k-points, bands at 120 k-points, spin-polarised): 67 s on 16 vCPUs (AMD EPYC).", "Our DFT code, r²SCAN single point with density of states (24 atoms, 72 k-points, 576-point k-mesh for the density of states, spin-polarised): 45 s on 16 vCPUs (AMD EPYC).", "Our DFT code, r²SCAN+SOC single point with density of states (24 atoms, 72 k-points, 576-point k-mesh for the density of states): 3.5 min on 16 vCPUs (Intel Xeon).", "Together these used 2.7 vCPU-hours."]}}